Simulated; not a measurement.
{"formula": "C12H11NO2S", "space_group": "P-1", "property": "Bader charges", "method": {"name": "r²SCAN+rVV10, with Bader's analysis of the density", "program": "our DFT code", "known_error": "In our tests on over 100 crystals, our DFT code's and VASP's mean charges of an element differed by 0.01 e in the median, and by about 0.3 e at most, in perchlorates, where our DFT code's match a calculation with all the electrons."}, "notes": ["Sites are numbered by element in the order of the structure's list, and are given only where an element's atoms differ by 0.05 e or more.", "A Bader charge is not an oxidation state: in a salt it's usually smaller, and in an alloy it also counts how the atoms share the space.", "Our own script averages the atoms' charges, and gives any maximum of the density on a bond between two like atoms of a non-metal or metalloid to those atoms.", "The remaining notes are on the crystal's structure and ground state.", "In a crystal of molecules, the gap in r²SCAN+rVV10 was typically 35 to 45% narrower than by G₀W₀ in our tests."], "values": {"mean_charges_e": {"C": 0.2, "H": 0.07, "O": -1.15, "N": -1.31, "S": 0.46}, "charges_of_unlike_sites_e": {"C1": -0.17, "C2": -0.53, "C3": 0.13, "C4": 0.01, "C5": 0.43, "C6": -0.14, "C7": 0.91, "C8": 0.12, "C9": 0.44, "C10": 0.58, "C11": 0.01, "C12": 0.59, "H1": 0.07, "H2": 0.06, "H3": 0.07, "H4": 0.05, "H5": 0.07, "H6": 0.05, "H7": 0.06, "H8": 0.09, "H9": 0.11, "H10": 0.04, "H11": 0.11}, "mean_basin_volumes_Å3": {"C": 10.0, "H": 6.5, "O": 13.3, "N": 23.5, "S": 25.9}}, "structure": {"cell": {"a": 7.693, "b": 7.828, "c": 9.915, "alpha": 99.85, "beta": 96.85, "gamma": 106.06}, "sites": [["C", "2i", 0.0427, 0.3868, 0.3069], ["C", "2i", 0.0613, 0.6718, 0.8045], ["C", "2i", 0.169, 0.4495, 0.4327], ["C", "2i", 0.1864, 0.3282, 0.5192], ["C", "2i", 0.227, 0.0937, 0.6977], ["C", "2i", 0.2668, 0.5945, 1.0171], ["C", "2i", 0.2688, 0.7599, 0.3929], ["C", "2i", 0.2832, 0.6313, 0.4744], ["C", "2i", 0.3408, 0.2083, 0.1492], ["C", "2i", 0.3155, 0.3845, 0.6404], ["C", "2i", 0.4137, 0.6889, 0.5978], ["C", "2i", 0.4322, 0.5668, 0.6796], ["H", "2i", 0.0981, 0.1891, 0.4885], ["H", "2i", 0.0842, 0.089, 0.7017], ["H", "2i", 0.1501, 0.4928, 0.0373], ["H", "2i", 0.2567, 0.2055, 0.052], ["H", "2i", 0.253, 0.1553, 0.2206], ["H", "2i", 0.238, 0.022, 0.5959], ["H", "2i", 0.2772, 0.0316, 0.778], ["H", "2i", 0.3366, 0.5348, 0.9416], ["H", "2i", 0.3623, 0.6606, 0.1141], ["H", "2i", 0.4329, 0.1262, 0.1296], ["H", "2i", 0.4986, 0.1713, 0.3738], ["O", "2i", 0.3431, 0.2778, 0.7283], ["O", "2i", 0.4449, 0.3945, 0.2024], ["N", "2i", 0.2594, 0.8705, 0.3303], ["S", "2i", 0.1937, 0.7746, 0.9581]], "relaxed_in": "r²SCAN+rVV10", "starting_structure": "a measured one from the Crystallography Open Database"}, "ground_state": {"method": "r²SCAN+rVV10", "program": "our DFT code", "energy_above_hull_meV_per_atom": 324, "magnetic_order": "none"}, "notes_on_the_results": {"notes": ["The basins leave out 4% of the cell, where the density is under 0.001 electrons per bohr³.", "The remaining notes are on the crystal's structure and ground state.", "Its volume ends 7% smaller than in the measured structure from which it began. The calculation leaves out thermal and zero-point expansion."]}, "run_times": {"this_property": ["Our DFT code, r²SCAN+rVV10 single point with Bader charges (54 atoms, 80 k-points): 32 s on 16 vCPUs (AMD EPYC)."]}}